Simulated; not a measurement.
{"formula": "Cu4Au3Ga", "space_group": "Immm", "property": "Mössbauer parameters", "of": {"nucleus": "197Au"}, "method": {"name": "r²SCAN", "program": "dft", "known_error": "Those of linear gold(I) were 11 to 38% too small, and those of square-planar gold(III) up to 1.9 mm/s off, most of all where the measured one is near zero."}, "notes": ["Spin–orbit coupling is left out, which can move the gradients at and beside Au. In our tests it moved some heavy elements' by next to nothing, and Bi's in Bi₂Se₃ by over half."], "structure": {"cell": {"a": 3.679, "b": 3.932, "c": 15.778}, "sites": [["Cu", "4i", 0, 0, 0.2466], ["Cu", "4j", 0.5, 0, 0.1352], ["Au", "2a", 0, 0, 0], ["Au", "4j", 0.5, 0, 0.3663], ["Ga", "2c", 0.5, 0.5, 0]], "relaxed_in": "r²SCAN", "starting_structure": "a calculated one from the Alexandria database"}, "values": {"sites": {"Au1": {"isomer_shift_mm_per_s": null, "quadrupole_splitting_mm_per_s": -1.36, "Vzz_1e21_V_per_m2": -12.2, "asymmetry": 0.57, "Vzz_axis": "along c"}, "Au2": {"isomer_shift_mm_per_s": null, "quadrupole_splitting_mm_per_s": -0.72, "Vzz_1e21_V_per_m2": -6.43, "asymmetry": 0.56, "Vzz_axis": "along b"}}}, "ground_state": {"method": "r²SCAN", "program": "dft", "energy_above_hull_meV_per_atom": 27, "magnetic_order": "none"}, "notes_on_the_results": {"notes": ["The parameters are for atoms at rest. Velocities are for the γ ray of 77.3 keV. The splitting has the sign of eQVzz, for the ground level's tabulated quadrupole moment Q of +547 mb (Stone, IAEA, INDC(NDS)-0833, 2021). A site's number counts its element's sites in the structure's order.", "At Au1 the isomer shift comes out as +1.84 mm/s.", "At Au2 the isomer shift comes out as +2.20 mm/s.", "By Löwdin's projections in the DFT code, Au1's d orbitals hold 9.66 electrons, and dxy + dx²−y² − (dxz + dyz)/2 − dz² is −0.07, with z along the axis of Vzz; Au2's d orbitals hold 9.71 electrons, and dxy + dx²−y² − (dxz + dyz)/2 − dz² is −0.02, with z along the axis of Vzz. These counts move charge from anions to cations, so they compare only between sites with like neighbours, and to about 0.03 electron. A positive imbalance makes Vzz more positive, but uneven p orbitals, which aren't counted, often outweigh it.", "The isomer shift is against a source in Pt, from the density at the nucleus by a straight line that is fitted to the measured shifts of 12 sites. It misses those by nearly a fifth of their range, so the shift isn't given as a value."]}, "run_times": {"this_property": ["r²SCAN single point with electric field gradients (8 atoms, 3,456 k-points): 76 s on 4 vCPUs (Intel Xeon).", "r²SCAN single point with electric field gradients on a coarser k-mesh as a check (8 atoms, 1,600 k-points): 36 s on 4 vCPUs (Intel Xeon).", "r²SCAN single point (8 atoms, 800 k-points): 67 s on 4 vCPUs (Intel Xeon).", "Together these used 12 vCPU-minutes."]}}